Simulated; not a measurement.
{"material": "amorphous La₀.₇B₀.₃O₁.₂₉N₀.₁₄ on GaN", "family": "amorphous insulators on GaN and silicon carbide", "design": {"channel": "GaN", "host": "La", "guest": "B", "share": 0.3, "nitrogen": 0.1}, "what": "one periodic stack of amorphous La₀.₇B₀.₃O₁.₂₉N₀.₁₄ and GaN(0001), with two interfaces", "formula": "Ga120La30B13H18N127O63", "method": "Quenched from the melt with the learned potential PET-MAD, and partly relaxed in r²SCAN with the channel's inner planes held. The barriers use this stack's line-up, HSE06 edges for the channel, and dielectric-dependent PBE0 edges for the vibrating glass. The channel is two mirrored halves, whose backs are capped with hydrogen and face each other across a gap.", "check_against_measurements": {"summary": "Barriers for holes were compared with 18 photoemission values from three groups, mostly of simple oxides on GaN. A change of insulator within one group's values was 0.63 eV off, against 1.03 eV for predicting no change, but among the metal oxides alone it was hardly better than predicting no change. Barriers for electrons failed the same check (1.6 eV off, no better than no change), and oxynitrides, the interface's own dipole and the other properties are unchecked.", "properties": {"barrier for holes": {"bar": "missed, with an error in a change of 0.63 eV, where 0.5 was allowed and predicting no change gives 1.03", "least_change_taken_as_resolved": "0.65 eV"}}, "failed": {"barrier for electrons": "an error in a change of 1.63 eV, against a bar of 0.50 and 1.60 for predicting no change"}}, "known_limit": "Against 12 measured cases on GaN and SiC, ten of this method's conduction edges were within about 0.8 eV, as often high as low. MgO's was about 3 eV too low, and that of an oxide of Al and Ti 1.5 eV too high. So a change in the barrier for electrons between insulators was no better than predicting none.", "caveats": ["By our own rule, a cell is partly crystallised if its cations' strongest Bragg peak is over half a perfect crystal's. Glassy ones have 0.15 to 0.4 of it, and some lie between.", "The hybrid's gaps of these glasses can miss those of real films by about 2 eV either way. Silica's is 9.9 eV against a measured 8.9 (Afanas'ev and Stesmans, 2000), and MgO's barriers on GaN are 2.3 eV for holes and 0.1 for electrons, against a measured 1.2 and 2.8 (Supardan and colleagues, 2019)."], "against_photoemission": "This very pair wasn't compared. In the check's La₂O₃ on GaN, the barrier for holes is 0.97 eV below one group's measured value. Nitrogen moves the valence edge, and this design may miss by another amount.", "quench_ps": 13.8, "partly_crystallised": false, "strongest_bragg_peak_of_the_cations": 0.172, "barriers_ev": {"electrons": 1.3, "holes": 0.448}, "r2scan_gap_at_one_k_point_ev": 1.915, "largest_force_left_ev_angstrom": 0.273, "structure_from_learned_potential": {"lattice_angstrom": [[9.567, 5.524, 0.0], [-9.567, 5.524, 0.0], [0.0, 0.0, 47.143]], "sites_fractional": [["Ga", 0.9961, 0.4982, 0.5954], ["Ga", 0.1584, 0.832, 0.5955], ["Ga", 0.9979, 0.0061, 0.5926], ["Ga", 0.166, 0.3303, 0.5928], ["Ga", 0.3275, 0.6638, 0.5984], ["Ga", 0.3335, 0.1639, 0.5986], ["Ga", 0.4958, 0.499, 0.5954], ["Ga", 0.6646, 0.8349, 0.5963], ["Ga", 0.4964, 0.9969, 0.5971], ["Ga", 0.6674, 0.337, 0.5822], ["Ga", 0.824, 0.6644, 0.5954], ["Ga", 0.8304, 0.17, 0.5961], ["N", 0.1631, 0.6662, 0.5825], ["N", 0.3305, 0.9978, 0.5827], ["N", 0.1715, 0.1659, 0.581], ["N", 0.3295, 0.5008, 0.5818], ["N", 0.4949, 0.8308, 0.583], ["N", 0.4959, 0.3315, 0.581], ["N", 0.6618, 0.6671, 0.5816], ["N", 0.8287, 0.0031, 0.5813], ["N", 0.6616, 0.1646, 0.581], ["N", 0.8348, 0.5047, 0.5791], ["N", 0.9918, 0.8337, 0.5819], ["N", 0.9983, 0.3334, 0.5815], ["Ga", 0.1674, 0.6671, 0.5409], ["Ga", 0.3333, 0.0, 0.5411], ["Ga", 0.168, 0.1664, 0.5398], ["Ga", 0.333, 0.5014, 0.5404], ["Ga", 0.4988, 0.8322, 0.5411], ["Ga", 0.495, 0.3328, 0.539], ["Ga", 0.6663, 0.6671, 0.5404], ["Ga", 0.832, 0.9998, 0.5401], ["Ga", 0.6659, 0.1622, 0.5389], ["Ga", 0.8374, 0.5043, 0.538], ["Ga", 0.9993, 0.8333, 0.5402], ["Ga", 0.9994, 0.3334, 0.5401], ["N", 0.0, 0.5, 0.5265], ["N", 0.1667, 0.8333, 0.5265], ["N", 0.0, 0.0, 0.5265], ["N", 0.1667, 0.3333, 0.5265], ["N", 0.3333, 0.6667, 0.5265], ["N", 0.3333, 0.1667, 0.5265], ["N", 0.5, 0.5, 0.5265], ["N", 0.6667, 0.8333, 0.5265], ["N", 0.5, 0.0, 0.5265], ["N", 0.6667, 0.3333, 0.5265], ["N", 0.8333, 0.6667, 0.5265], ["N", 0.8333, 0.1667, 0.5265], ["Ga", 0.0, 0.5, 0.485], ["Ga", 0.1667, 0.8333, 0.485], ["Ga", 0.0, 0.0, 0.485], ["Ga", 0.1667, 0.3333, 0.485], ["Ga", 0.3333, 0.6667, 0.485], ["Ga", 0.3333, 0.1667, 0.485], ["Ga", 0.5, 0.5, 0.485], ["Ga", 0.6667, 0.8333, 0.485], ["Ga", 0.5, 0.0, 0.485], ["Ga", 0.6667, 0.3333, 0.485], ["Ga", 0.8333, 0.6667, 0.485], ["Ga", 0.8333, 0.1667, 0.485], ["N", 0.1667, 0.6667, 0.4714], ["N", 0.3333, 1.0, 0.4714], ["N", 0.1667, 0.1667, 0.4714], ["N", 0.3333, 0.5, 0.4714], ["N", 0.5, 0.8333, 0.4714], ["N", 0.5, 0.3333, 0.4714], ["N", 0.6667, 0.6667, 0.4714], ["N", 0.8333, 1.0, 0.4714], ["N", 0.6667, 0.1667, 0.4714], ["N", 0.8333, 0.5, 0.4714], ["N", 0.0, 0.8333, 0.4714], ["N", 1.0, 0.3333, 0.4714], ["Ga", 0.1667, 0.6667, 0.4299], ["Ga", 0.3333, 1.0, 0.4299], ["Ga", 0.1667, 0.1667, 0.4299], ["Ga", 0.3333, 0.5, 0.4299], ["Ga", 0.5, 0.8333, 0.4299], ["Ga", 0.5, 0.3333, 0.4299], ["Ga", 0.6667, 0.6667, 0.4299], ["Ga", 0.8333, 1.0, 0.4299], ["Ga", 0.6667, 0.1667, 0.4299], ["Ga", 0.8333, 0.5, 0.4299], ["Ga", 0.0, 0.8333, 0.4299], ["Ga", 1.0, 0.3333, 0.4299], ["N", 0.0, 0.5, 0.4163], ["N", 0.1667, 0.8333, 0.4163], ["N", 0.0, 0.0, 0.4163], ["N", 0.1667, 0.3333, 0.4163], ["N", 0.3333, 0.6667, 0.4163], ["N", 0.3333, 0.1667, 0.4163], ["N", 0.5, 0.5, 0.4163], ["N", 0.6667, 0.8333, 0.4163], ["N", 0.5, 0.0, 0.4163], ["N", 0.6667, 0.3333, 0.4163], ["N", 0.8333, 0.6667, 0.4163], ["N", 0.8333, 0.1667, 0.4163], ["Ga", 0.0, 0.5, 0.3748], ["Ga", 0.1667, 0.8333, 0.3748], ["Ga", 0.0, 0.0, 0.3748], ["Ga", 0.1667, 0.3333, 0.3748], ["Ga", 0.3333, 0.6667, 0.3748], ["Ga", 0.3333, 0.1667, 0.3748], ["Ga", 0.5, 0.5, 0.3748], ["Ga", 0.6667, 0.8333, 0.3748], ["Ga", 0.5, 0.0, 0.3748], ["Ga", 0.6667, 0.3333, 0.3748], ["Ga", 0.8333, 0.6667, 0.3748], ["Ga", 0.8333, 0.1667, 0.3748], ["N", 0.1667, 0.6667, 0.3612], ["N", 0.3333, 1.0, 0.3612], ["N", 0.1667, 0.1667, 0.3612], ["N", 0.3333, 0.5, 0.3612], ["N", 0.5, 0.8333, 0.3612], ["N", 0.5, 0.3333, 0.3612], ["N", 0.6667, 0.6667, 0.3612], ["N", 0.8333, 1.0, 0.3612], ["N", 0.6667, 0.1667, 0.3612], ["N", 0.8333, 0.5, 0.3612], ["N", 0.0, 0.8333, 0.3612], ["N", 1.0, 0.3333, 0.3612], ["H", 0.3333, 1.0, 0.3396], ["H", 0.1667, 0.1667, 0.3396], ["H", 0.3333, 0.5, 0.3396], ["H", 0.5, 0.8333, 0.3396], ["H", 0.6667, 0.6667, 0.3396], ["H", 0.6667, 0.1667, 0.3396], ["H", 0.8333, 0.5, 0.3396], ["H", 0.0, 0.8333, 0.3396], ["H", 1.0, 0.3333, 0.3396], ["Ga", 0.9809, 0.477, 0.0025], ["Ga", 0.1705, 0.8213, 0.9986], ["Ga", 0.0084, 0.9987, 0.9972], ["Ga", 0.1653, 0.3263, 0.9998], ["Ga", 0.3355, 0.6557, 0.997], ["Ga", 0.3501, 0.1578, 0.9993], ["Ga", 0.5023, 0.4903, 0.9982], ["Ga", 0.669, 0.8319, 0.0001], ["Ga", 0.511, 0.9931, 0.0002], ["Ga", 0.6897, 0.3293, 0.0045], ["Ga", 0.8321, 0.6572, 0.9994], ["Ga", 0.8321, 0.1816, 0.0005], ["N", 0.1624, 0.6494, 0.0113], ["N", 0.3375, 0.9872, 0.0128], ["N", 0.1797, 0.1643, 0.0117], ["N", 0.3363, 0.4912, 0.0121], ["N", 0.497, 0.8199, 0.0136], ["N", 0.5133, 0.3295, 0.0125], ["N", 0.667, 0.6626, 0.012], ["N", 0.8381, 0.0054, 0.0107], ["N", 0.6636, 0.1565, 0.0175], ["N", 0.8363, 0.5038, 0.0177], ["N", 0.0028, 0.8281, 0.0117], ["N", 0.0069, 0.327, 0.0163], ["Ga", 0.1666, 0.6643, 0.0541], ["Ga", 0.3339, 0.9982, 0.0546], ["Ga", 0.1683, 0.1664, 0.0541], ["Ga", 0.3337, 0.4993, 0.0542], ["Ga", 0.4991, 0.8312, 0.0548], ["Ga", 0.5013, 0.3332, 0.0548], ["Ga", 0.6667, 0.6658, 0.0544], ["Ga", 0.8346, 0.0016, 0.0539], ["Ga", 0.666, 0.1648, 0.0573], ["Ga", 0.834, 0.5016, 0.0575], ["Ga", 0.0005, 0.8327, 0.054], ["Ga", 0.0011, 0.3324, 0.0565], ["N", 0.0, 0.5, 0.0687], ["N", 0.1667, 0.8333, 0.0687], ["N", 0.0, 0.0, 0.0687], ["N", 0.1667, 0.3333, 0.0687], ["N", 0.3333, 0.6667, 0.0687], ["N", 0.3333, 0.1667, 0.0687], ["N", 0.5, 0.5, 0.0687], ["N", 0.6667, 0.8333, 0.0687], ["N", 0.5, 0.0, 0.0687], ["N", 0.6667, 0.3333, 0.0687], ["N", 0.8333, 0.6667, 0.0687], ["N", 0.8333, 0.1667, 0.0687], ["Ga", 0.0, 0.5, 0.1102], ["Ga", 0.1667, 0.8333, 0.1102], ["Ga", 0.0, 0.0, 0.1102], ["Ga", 0.1667, 0.3333, 0.1102], ["Ga", 0.3333, 0.6667, 0.1102], ["Ga", 0.3333, 0.1667, 0.1102], ["Ga", 0.5, 0.5, 0.1102], ["Ga", 0.6667, 0.8333, 0.1102], ["Ga", 0.5, 0.0, 0.1102], ["Ga", 0.6667, 0.3333, 0.1102], ["Ga", 0.8333, 0.6667, 0.1102], ["Ga", 0.8333, 0.1667, 0.1102], ["N", 0.1667, 0.6667, 0.1238], ["N", 0.3333, 1.0, 0.1238], ["N", 0.1667, 0.1667, 0.1238], ["N", 0.3333, 0.5, 0.1238], ["N", 0.5, 0.8333, 0.1238], ["N", 0.5, 0.3333, 0.1238], ["N", 0.6667, 0.6667, 0.1238], ["N", 0.8333, 1.0, 0.1238], ["N", 0.6667, 0.1667, 0.1238], ["N", 0.8333, 0.5, 0.1238], ["N", 0.0, 0.8333, 0.1238], ["N", 1.0, 0.3333, 0.1238], ["Ga", 0.1667, 0.6667, 0.1653], ["Ga", 0.3333, 1.0, 0.1653], ["Ga", 0.1667, 0.1667, 0.1653], ["Ga", 0.3333, 0.5, 0.1653], ["Ga", 0.5, 0.8333, 0.1653], ["Ga", 0.5, 0.3333, 0.1653], ["Ga", 0.6667, 0.6667, 0.1653], ["Ga", 0.8333, 1.0, 0.1653], ["Ga", 0.6667, 0.1667, 0.1653], ["Ga", 0.8333, 0.5, 0.1653], ["Ga", 0.0, 0.8333, 0.1653], ["Ga", 1.0, 0.3333, 0.1653], ["N", 0.0, 0.5, 0.1789], ["N", 0.1667, 0.8333, 0.1789], ["N", 0.0, 0.0, 0.1789], ["N", 0.1667, 0.3333, 0.1789], ["N", 0.3333, 0.6667, 0.1789], ["N", 0.3333, 0.1667, 0.1789], ["N", 0.5, 0.5, 0.1789], ["N", 0.6667, 0.8333, 0.1789], ["N", 0.5, 0.0, 0.1789], ["N", 0.6667, 0.3333, 0.1789], ["N", 0.8333, 0.6667, 0.1789], ["N", 0.8333, 0.1667, 0.1789], ["Ga", 0.0, 0.5, 0.2204], ["Ga", 0.1667, 0.8333, 0.2204], ["Ga", 0.0, 0.0, 0.2204], ["Ga", 0.1667, 0.3333, 0.2204], ["Ga", 0.3333, 0.6667, 0.2204], ["Ga", 0.3333, 0.1667, 0.2204], ["Ga", 0.5, 0.5, 0.2204], ["Ga", 0.6667, 0.8333, 0.2204], ["Ga", 0.5, 0.0, 0.2204], ["Ga", 0.6667, 0.3333, 0.2204], ["Ga", 0.8333, 0.6667, 0.2204], ["Ga", 0.8333, 0.1667, 0.2204], ["N", 0.1667, 0.6667, 0.2339], ["N", 0.3333, 1.0, 0.2339], ["N", 0.1667, 0.1667, 0.2339], ["N", 0.3333, 0.5, 0.2339], ["N", 0.5, 0.8333, 0.2339], ["N", 0.5, 0.3333, 0.2339], ["N", 0.6667, 0.6667, 0.2339], ["N", 0.8333, 1.0, 0.2339], ["N", 0.6667, 0.1667, 0.2339], ["N", 0.8333, 0.5, 0.2339], ["N", 0.0, 0.8333, 0.2339], ["N", 1.0, 0.3333, 0.2339], ["H", 0.3333, 1.0, 0.2556], ["H", 0.1667, 0.1667, 0.2556], ["H", 0.3333, 0.5, 0.2556], ["H", 0.5, 0.8333, 0.2556], ["H", 0.6667, 0.6667, 0.2556], ["H", 0.6667, 0.1667, 0.2556], ["H", 0.8333, 0.5, 0.2556], ["H", 0.0, 0.8333, 0.2556], ["H", 1.0, 0.3333, 0.2556], ["B", 0.7617, 0.7856, 0.7185], ["O", 0.8128, 0.1845, 0.6341], ["O", 0.708, 0.1911, 0.826], ["O", 0.1445, 0.6427, 0.6933], ["O", 0.9525, 0.5982, 0.8107], ["B", 0.4798, 0.9132, 0.7115], ["La", 0.995, 0.5455, 0.861], ["O", 0.5108, 0.9383, 0.8651], ["O", 0.6049, 0.3396, 0.8189], ["O", 0.485, 0.5801, 0.8469], ["O", 0.0784, 0.7839, 0.8423], ["O", 0.1514, 0.5426, 0.8944], ["La", 0.9974, 0.9231, 0.8709], ["O", 0.8349, 0.045, 0.86], ["O", 0.7736, 0.8339, 0.6901], ["La", 0.1075, 0.887, 0.733], ["La", 0.3029, 0.5195, 0.8115], ["O", 0.0576, 0.3831, 0.8354], ["O", 0.8963, 0.6504, 0.8927], ["O", 0.235, 0.8375, 0.7767], ["O", 0.341, 0.389, 0.9001], ["O", 0.8926, 0.7829, 0.8173], ["La", 0.0994, 0.5027, 0.9407], ["La", 0.5095, 0.3952, 0.8622], ["O", 0.8223, 0.6124, 0.9609], ["La", 0.1153, 0.4487, 0.6656], ["O", 0.4877, 0.484, 0.6331], ["La", 0.469, 0.3114, 0.7753], ["O", 0.3955, 0.1558, 0.9603], ["O", 0.3153, 0.3036, 0.8178], ["O", 0.1736, 0.4863, 0.7693], ["B", 0.5969, 0.9101, 0.9484], ["La", 0.3695, 0.5523, 0.7372], ["La", 0.7383, 0.0233, 0.6681], ["O", 0.8502, 0.2131, 0.7754], ["B", 0.973, 0.7229, 0.8212], ["O", 0.1241, 0.3182, 0.9595], ["La", 0.1174, 0.3143, 0.8787], ["O", 0.6706, 0.1931, 0.6904], ["N", 0.869, 0.8385, 0.7393], ["B", 0.7673, 0.6465, 0.8954], ["N", 0.8168, 0.6295, 0.6357], ["B", 0.3023, 0.9846, 0.7808], ["O", 0.5513, 0.1922, 0.9076], ["O", 0.323, 0.1497, 0.8516], ["B", 0.6892, 0.3022, 0.8323], ["O", 0.4931, 0.4592, 0.9585], ["O", 0.7479, 0.371, 0.8583], ["B", 0.0151, 0.6001, 0.7043], ["B", 0.632, 0.1555, 0.718], ["B", 0.3224, 0.7818, 0.7868], ["N", 0.9579, 0.4931, 0.6352], ["La", 0.3878, 0.9653, 0.929], ["O", 0.9435, 0.4808, 0.7204], ["La", 0.8877, 0.0873, 0.938], ["O", 0.5747, 0.8917, 0.9191], ["O", 0.4935, 0.8286, 0.692], ["N", 0.5728, 0.0081, 0.9625], ["O", 0.6284, 0.6613, 0.7232], ["O", 0.0564, 0.1104, 0.9036], ["B", 0.2465, 0.1873, 0.8345], ["O", 0.3656, 0.9251, 0.7137], ["La", 0.7078, 0.1526, 0.8805], ["La", 0.5294, 0.6433, 0.6644], ["La", 0.9668, 0.8522, 0.6626], ["O", 0.1638, 0.9935, 0.6912], ["La", 0.9975, 0.8037, 0.9369], ["O", 0.1043, 0.1209, 0.8376], ["La", 0.7084, 0.4783, 0.717], ["O", 0.9506, 0.6781, 0.6993], ["O", 0.7161, 0.4977, 0.7641], ["O", 0.256, 0.0597, 0.7669], ["La", 0.6439, 0.3656, 0.9421], ["O", 0.6202, 0.2311, 0.7389], ["N", 0.7558, 0.7674, 0.8914], ["O", 0.5126, 0.0138, 0.6366], ["O", 0.6507, 0.5172, 0.9041], ["O", 0.6086, 0.0164, 0.7249], ["N", 0.838, 0.3367, 0.973], ["La", 0.3123, 0.2533, 0.6858], ["O", 0.4727, 0.5325, 0.7796], ["La", 0.7251, 0.7068, 0.7782], ["O", 0.3313, 0.632, 0.9569], ["La", 0.3098, 0.856, 0.6635], ["O", 0.371, 0.1758, 0.637], ["La", 0.9477, 0.4459, 0.7717], ["O", 0.4182, 0.7813, 0.7692], ["O", 0.3125, 0.6528, 0.638], ["La", 0.5109, 0.6264, 0.9259], ["O", 0.1911, 0.9182, 0.8985], ["O", 0.925, 0.2785, 0.9077], ["O", 0.0235, 0.1802, 0.673], ["O", 0.6726, 0.8397, 0.6351], ["O", 0.3899, 0.3476, 0.732], ["B", 0.0519, 0.1722, 0.6453], ["La", 0.3252, 0.9355, 0.8477], ["O", 0.1388, 0.8394, 0.634], ["La", 0.2489, 0.2187, 0.9377], ["O", 0.5501, 0.3649, 0.6814], ["La", 0.6057, 0.2643, 0.6471], ["O", 0.4162, 0.0436, 0.7983], ["O", 0.3108, 0.7462, 0.815], ["O", 0.7072, 0.9164, 0.8041], ["O", 0.1798, 0.8004, 0.9591], ["N", 0.0244, 0.01, 0.9575], ["O", 0.998, 0.0438, 0.632], ["B", 0.8918, 0.5652, 0.6374], ["O", 0.6589, 0.8339, 0.9597], ["La", 0.9163, 0.138, 0.8155], ["La", 0.6311, 0.8216, 0.8527], ["La", 0.6184, 0.0353, 0.7782], ["O", 0.1451, 0.2966, 0.632], ["O", 0.3111, 0.4719, 0.6887]]}, "structure_after_r2scan": {"lattice_angstrom": [[9.567, 5.524, 0.0], [-9.567, 5.524, 0.0], [0.0, 0.0, 47.143]], "sites_fractional": [["Ga", 0.0004, 0.502, 0.5954], ["Ga", 0.1597, 0.8353, 0.5962], ["Ga", 0.9992, 0.0056, 0.5925], ["Ga", 0.1676, 0.3305, 0.5921], ["Ga", 0.3298, 0.6645, 0.5983], ["Ga", 0.3323, 0.1634, 0.5984], ["Ga", 0.4987, 0.5007, 0.5948], ["Ga", 0.6657, 0.8353, 0.5969], ["Ga", 0.4964, 0.9965, 0.5985], ["Ga", 0.668, 0.3328, 0.5831], ["Ga", 0.8243, 0.6636, 0.5966], ["Ga", 0.835, 0.1714, 0.5965], ["N", 0.1667, 0.6702, 0.5824], ["N", 0.3324, 0.9992, 0.5828], ["N", 0.172, 0.1657, 0.5804], ["N", 0.3322, 0.5013, 0.5817], ["N", 0.4965, 0.8314, 0.5831], ["N", 0.4978, 0.3311, 0.581], ["N", 0.6649, 0.6688, 0.5815], ["N", 0.8303, 0.0033, 0.5814], ["N", 0.6635, 0.1619, 0.5815], ["N", 0.8345, 0.5029, 0.5799], ["N", 0.9916, 0.8324, 0.582], ["N", 0.0008, 0.3362, 0.5812], ["Ga", 0.1681, 0.668, 0.541], ["Ga", 0.3336, 0.0, 0.5414], ["Ga", 0.168, 0.1662, 0.5396], ["Ga", 0.3335, 0.5017, 0.5403], ["Ga", 0.4991, 0.8326, 0.5415], ["Ga", 0.4955, 0.3326, 0.5392], ["Ga", 0.6672, 0.6679, 0.5405], ["Ga", 0.832, 0.9997, 0.5404], ["Ga", 0.6659, 0.1614, 0.5394], ["Ga", 0.8372, 0.5043, 0.5387], ["Ga", 0.9992, 0.833, 0.5405], ["Ga", 0.9996, 0.3338, 0.5401], ["N", 0.0, 0.5, 0.5265], ["N", 0.1667, 0.8333, 0.5265], ["N", 0.0, 0.0, 0.5265], ["N", 0.1667, 0.3333, 0.5265], ["N", 0.3333, 0.6667, 0.5265], ["N", 0.3333, 0.1667, 0.5265], ["N", 0.5, 0.5, 0.5265], ["N", 0.6667, 0.8333, 0.5265], ["N", 0.5, 0.0, 0.5265], ["N", 0.6667, 0.3333, 0.5265], ["N", 0.8333, 0.6667, 0.5265], ["N", 0.8333, 0.1667, 0.5265], ["Ga", 0.0, 0.5, 0.485], ["Ga", 0.1667, 0.8333, 0.485], ["Ga", 0.0, 0.0, 0.485], ["Ga", 0.1667, 0.3333, 0.485], ["Ga", 0.3333, 0.6667, 0.485], ["Ga", 0.3333, 0.1667, 0.485], ["Ga", 0.5, 0.5, 0.485], ["Ga", 0.6667, 0.8333, 0.485], ["Ga", 0.5, 0.0, 0.485], ["Ga", 0.6667, 0.3333, 0.485], ["Ga", 0.8333, 0.6667, 0.485], ["Ga", 0.8333, 0.1667, 0.485], ["N", 0.1667, 0.6667, 0.4714], ["N", 0.3333, 1.0, 0.4714], ["N", 0.1667, 0.1667, 0.4714], ["N", 0.3333, 0.5, 0.4714], ["N", 0.5, 0.8333, 0.4714], ["N", 0.5, 0.3333, 0.4714], ["N", 0.6667, 0.6667, 0.4714], ["N", 0.8333, 1.0, 0.4714], ["N", 0.6667, 0.1667, 0.4714], ["N", 0.8333, 0.5, 0.4714], ["N", 0.0, 0.8333, 0.4714], ["N", 1.0, 0.3333, 0.4714], ["Ga", 0.1667, 0.6667, 0.4299], ["Ga", 0.3333, 1.0, 0.4299], ["Ga", 0.1667, 0.1667, 0.4299], ["Ga", 0.3333, 0.5, 0.4299], ["Ga", 0.5, 0.8333, 0.4299], ["Ga", 0.5, 0.3333, 0.4299], ["Ga", 0.6667, 0.6667, 0.4299], ["Ga", 0.8333, 1.0, 0.4299], ["Ga", 0.6667, 0.1667, 0.4299], ["Ga", 0.8333, 0.5, 0.4299], ["Ga", 0.0, 0.8333, 0.4299], ["Ga", 1.0, 0.3333, 0.4299], ["N", 0.0, 0.5, 0.4163], ["N", 0.1667, 0.8333, 0.4163], ["N", 0.0, 0.0, 0.4163], ["N", 0.1667, 0.3333, 0.4163], ["N", 0.3333, 0.6667, 0.4163], ["N", 0.3333, 0.1667, 0.4163], ["N", 0.5, 0.5, 0.4163], ["N", 0.6667, 0.8333, 0.4163], ["N", 0.5, 0.0, 0.4163], ["N", 0.6667, 0.3333, 0.4163], ["N", 0.8333, 0.6667, 0.4163], ["N", 0.8333, 0.1667, 0.4163], ["Ga", 0.0, 0.5, 0.3748], ["Ga", 0.1667, 0.8333, 0.3748], ["Ga", 0.0, 0.0, 0.3748], ["Ga", 0.1667, 0.3333, 0.3748], ["Ga", 0.3333, 0.6667, 0.3748], ["Ga", 0.3333, 0.1667, 0.3748], ["Ga", 0.5, 0.5, 0.3748], ["Ga", 0.6667, 0.8333, 0.3748], ["Ga", 0.5, 0.0, 0.3748], ["Ga", 0.6667, 0.3333, 0.3748], ["Ga", 0.8333, 0.6667, 0.3748], ["Ga", 0.8333, 0.1667, 0.3748], ["N", 0.1667, 0.6667, 0.3612], ["N", 0.3333, 1.0, 0.3612], ["N", 0.1667, 0.1667, 0.3612], ["N", 0.3333, 0.5, 0.3612], ["N", 0.5, 0.8333, 0.3612], ["N", 0.5, 0.3333, 0.3612], ["N", 0.6667, 0.6667, 0.3612], ["N", 0.8333, 1.0, 0.3612], ["N", 0.6667, 0.1667, 0.3612], ["N", 0.8333, 0.5, 0.3612], ["N", 0.0, 0.8333, 0.3612], ["N", 1.0, 0.3333, 0.3612], ["H", 0.3333, 1.0, 0.3396], ["H", 0.1667, 0.1667, 0.3396], ["H", 0.3333, 0.5, 0.3396], ["H", 0.5, 0.8333, 0.3396], ["H", 0.6667, 0.6667, 0.3396], ["H", 0.6667, 0.1667, 0.3396], ["H", 0.8333, 0.5, 0.3396], ["H", 0.0, 0.8333, 0.3396], ["H", 1.0, 0.3333, 0.3396], ["Ga", 0.9798, 0.4847, 0.0039], ["Ga", 0.1716, 0.8322, 0.9989], ["Ga", 0.0007, 0.0017, 0.9956], ["Ga", 0.1652, 0.3323, 0.0009], ["Ga", 0.3279, 0.6588, 0.9971], ["Ga", 0.3479, 0.1644, 0.999], ["Ga", 0.5, 0.4983, 0.999], ["Ga", 0.6639, 0.8353, 0.0001], ["Ga", 0.5075, 0.9979, 0.0005], ["Ga", 0.6887, 0.3335, 0.0037], ["Ga", 0.8327, 0.6632, 0.9998], ["Ga", 0.8319, 0.1861, 0.9992], ["N", 0.1594, 0.6576, 0.0118], ["N", 0.3376, 0.9961, 0.0134], ["N", 0.1751, 0.1662, 0.0112], ["N", 0.3347, 0.4974, 0.013], ["N", 0.4926, 0.8232, 0.0137], ["N", 0.5125, 0.3356, 0.0121], ["N", 0.667, 0.6685, 0.0122], ["N", 0.8339, 0.0081, 0.0107], ["N", 0.6642, 0.1611, 0.0171], ["N", 0.8326, 0.5081, 0.0182], ["N", 0.0018, 0.8344, 0.0116], ["N", 0.0043, 0.3316, 0.0163], ["Ga", 0.1664, 0.6658, 0.0542], ["Ga", 0.3342, 0.9996, 0.0547], ["Ga", 0.1676, 0.166, 0.0537], ["Ga", 0.3335, 0.5003, 0.0545], ["Ga", 0.4985, 0.8316, 0.0547], ["Ga", 0.5017, 0.3339, 0.0545], ["Ga", 0.6669, 0.6669, 0.0544], ["Ga", 0.834, 0.0022, 0.0535], ["Ga", 0.6663, 0.1653, 0.0568], ["Ga", 0.8332, 0.5016, 0.0577], ["Ga", 0.0004, 0.8337, 0.0538], ["Ga", 0.0004, 0.3323, 0.0565], ["N", 0.0, 0.5, 0.0687], ["N", 0.1667, 0.8333, 0.0687], ["N", 0.0, 0.0, 0.0687], ["N", 0.1667, 0.3333, 0.0687], ["N", 0.3333, 0.6667, 0.0687], ["N", 0.3333, 0.1667, 0.0687], ["N", 0.5, 0.5, 0.0687], ["N", 0.6667, 0.8333, 0.0687], ["N", 0.5, 0.0, 0.0687], ["N", 0.6667, 0.3333, 0.0687], ["N", 0.8333, 0.6667, 0.0687], ["N", 0.8333, 0.1667, 0.0687], ["Ga", 0.0, 0.5, 0.1102], ["Ga", 0.1667, 0.8333, 0.1102], ["Ga", 0.0, 0.0, 0.1102], ["Ga", 0.1667, 0.3333, 0.1102], ["Ga", 0.3333, 0.6667, 0.1102], ["Ga", 0.3333, 0.1667, 0.1102], ["Ga", 0.5, 0.5, 0.1102], ["Ga", 0.6667, 0.8333, 0.1102], ["Ga", 0.5, 0.0, 0.1102], ["Ga", 0.6667, 0.3333, 0.1102], ["Ga", 0.8333, 0.6667, 0.1102], ["Ga", 0.8333, 0.1667, 0.1102], ["N", 0.1667, 0.6667, 0.1238], ["N", 0.3333, 1.0, 0.1238], ["N", 0.1667, 0.1667, 0.1238], ["N", 0.3333, 0.5, 0.1238], ["N", 0.5, 0.8333, 0.1238], ["N", 0.5, 0.3333, 0.1238], ["N", 0.6667, 0.6667, 0.1238], ["N", 0.8333, 1.0, 0.1238], ["N", 0.6667, 0.1667, 0.1238], ["N", 0.8333, 0.5, 0.1238], ["N", 0.0, 0.8333, 0.1238], ["N", 1.0, 0.3333, 0.1238], ["Ga", 0.1667, 0.6667, 0.1653], ["Ga", 0.3333, 1.0, 0.1653], ["Ga", 0.1667, 0.1667, 0.1653], ["Ga", 0.3333, 0.5, 0.1653], ["Ga", 0.5, 0.8333, 0.1653], ["Ga", 0.5, 0.3333, 0.1653], ["Ga", 0.6667, 0.6667, 0.1653], ["Ga", 0.8333, 1.0, 0.1653], ["Ga", 0.6667, 0.1667, 0.1653], ["Ga", 0.8333, 0.5, 0.1653], ["Ga", 0.0, 0.8333, 0.1653], ["Ga", 1.0, 0.3333, 0.1653], ["N", 0.0, 0.5, 0.1789], ["N", 0.1667, 0.8333, 0.1789], ["N", 0.0, 0.0, 0.1789], ["N", 0.1667, 0.3333, 0.1789], ["N", 0.3333, 0.6667, 0.1789], ["N", 0.3333, 0.1667, 0.1789], ["N", 0.5, 0.5, 0.1789], ["N", 0.6667, 0.8333, 0.1789], ["N", 0.5, 0.0, 0.1789], ["N", 0.6667, 0.3333, 0.1789], ["N", 0.8333, 0.6667, 0.1789], ["N", 0.8333, 0.1667, 0.1789], ["Ga", 0.0, 0.5, 0.2204], ["Ga", 0.1667, 0.8333, 0.2204], ["Ga", 0.0, 0.0, 0.2204], ["Ga", 0.1667, 0.3333, 0.2204], ["Ga", 0.3333, 0.6667, 0.2204], ["Ga", 0.3333, 0.1667, 0.2204], ["Ga", 0.5, 0.5, 0.2204], ["Ga", 0.6667, 0.8333, 0.2204], ["Ga", 0.5, 0.0, 0.2204], ["Ga", 0.6667, 0.3333, 0.2204], ["Ga", 0.8333, 0.6667, 0.2204], ["Ga", 0.8333, 0.1667, 0.2204], ["N", 0.1667, 0.6667, 0.2339], ["N", 0.3333, 1.0, 0.2339], ["N", 0.1667, 0.1667, 0.2339], ["N", 0.3333, 0.5, 0.2339], ["N", 0.5, 0.8333, 0.2339], ["N", 0.5, 0.3333, 0.2339], ["N", 0.6667, 0.6667, 0.2339], ["N", 0.8333, 1.0, 0.2339], ["N", 0.6667, 0.1667, 0.2339], ["N", 0.8333, 0.5, 0.2339], ["N", 0.0, 0.8333, 0.2339], ["N", 1.0, 0.3333, 0.2339], ["H", 0.3333, 1.0, 0.2556], ["H", 0.1667, 0.1667, 0.2556], ["H", 0.3333, 0.5, 0.2556], ["H", 0.5, 0.8333, 0.2556], ["H", 0.6667, 0.6667, 0.2556], ["H", 0.6667, 0.1667, 0.2556], ["H", 0.8333, 0.5, 0.2556], ["H", 0.0, 0.8333, 0.2556], ["H", 1.0, 0.3333, 0.2556], ["B", 0.7421, 0.7771, 0.7178], ["O", 0.8351, 0.1925, 0.6345], ["O", 0.7132, 0.2375, 0.8222], ["O", 0.1566, 0.6094, 0.7005], ["O", 0.924, 0.632, 0.8072], ["B", 0.4682, 0.9254, 0.71], ["La", 0.9953, 0.58, 0.8599], ["O", 0.519, 0.9787, 0.8672], ["O", 0.587, 0.3665, 0.8211], ["O", 0.487, 0.6138, 0.8522], ["O", 0.0818, 0.8103, 0.8375], ["O", 0.1157, 0.5406, 0.8945], ["La", 0.0113, 0.9439, 0.8686], ["O", 0.8328, 0.084, 0.8619], ["O", 0.7609, 0.8409, 0.6913], ["La", 0.0976, 0.8773, 0.7348], ["La", 0.307, 0.5496, 0.8141], ["O", 0.0472, 0.4157, 0.8343], ["O", 0.8854, 0.6735, 0.8913], ["O", 0.2362, 0.8568, 0.7779], ["O", 0.3187, 0.3986, 0.9008], ["O", 0.8802, 0.8171, 0.8217], ["La", 0.0531, 0.4663, 0.9416], ["La", 0.5007, 0.4144, 0.8647], ["O", 0.8287, 0.6183, 0.9613], ["La", 0.1101, 0.4368, 0.6644], ["O", 0.5081, 0.4858, 0.6324], ["La", 0.4464, 0.3264, 0.7772], ["O", 0.3883, 0.1701, 0.9598], ["O", 0.3146, 0.3362, 0.8229], ["O", 0.1757, 0.5237, 0.7732], ["B", 0.5728, 0.9047, 0.9493], ["La", 0.3492, 0.5738, 0.7369], ["La", 0.7063, 0.0254, 0.6654], ["O", 0.8499, 0.2268, 0.7733], ["B", 0.9612, 0.7552, 0.8202], ["O", 0.13, 0.3278, 0.9616], ["La", 0.0972, 0.3237, 0.8776], ["O", 0.6697, 0.2386, 0.6895], ["N", 0.8494, 0.7943, 0.7373], ["B", 0.7665, 0.6871, 0.8965], ["N", 0.8171, 0.6261, 0.6373], ["B", 0.2937, 0.0029, 0.7812], ["O", 0.5457, 0.235, 0.9056], ["O", 0.3047, 0.1601, 0.8528], ["B", 0.6854, 0.3392, 0.8312], ["O", 0.4875, 0.4773, 0.9593], ["O", 0.7501, 0.409, 0.8569], ["B", 0.0394, 0.6137, 0.7077], ["B", 0.6203, 0.1822, 0.7154], ["B", 0.332, 0.8094, 0.7863], ["N", 0.9863, 0.5201, 0.6353], ["La", 0.3893, 0.9891, 0.9275], ["O", 0.9556, 0.54, 0.7304], ["La", 0.8439, 0.0268, 0.9261], ["O", 0.5421, 0.8789, 0.9203], ["O", 0.4795, 0.8284, 0.6936], ["N", 0.558, 0.0097, 0.9625], ["O", 0.6041, 0.665, 0.7229], ["O", 0.0587, 0.1205, 0.9011], ["B", 0.2383, 0.2104, 0.8361], ["O", 0.3499, 0.9313, 0.7115], ["La", 0.709, 0.1963, 0.8794], ["La", 0.5254, 0.6363, 0.6667], ["La", 0.9633, 0.866, 0.6648], ["O", 0.1394, 0.0025, 0.6963], ["La", 0.0021, 0.8053, 0.936], ["O", 0.0959, 0.146, 0.8366], ["La", 0.7186, 0.5038, 0.7199], ["O", 0.0041, 0.7006, 0.6931], ["O", 0.681, 0.497, 0.7656], ["O", 0.2327, 0.0669, 0.7684], ["La", 0.633, 0.3965, 0.9421], ["O", 0.5989, 0.2439, 0.7382], ["N", 0.7825, 0.8236, 0.8958], ["O", 0.5047, 0.9962, 0.6378], ["O", 0.6436, 0.5628, 0.9041], ["O", 0.5985, 0.0412, 0.7199], ["N", 0.8368, 0.3488, 0.9736], ["La", 0.2901, 0.2542, 0.695], ["O", 0.4662, 0.5598, 0.7817], ["La", 0.7123, 0.7101, 0.7798], ["O", 0.3068, 0.6295, 0.958], ["La", 0.2881, 0.8291, 0.6635], ["O", 0.3668, 0.1829, 0.6367], ["La", 0.9509, 0.4659, 0.7776], ["O", 0.4239, 0.8135, 0.7671], ["O", 0.3142, 0.6468, 0.6378], ["La", 0.4632, 0.6237, 0.9258], ["O", 0.1938, 0.9189, 0.8951], ["O", 0.9069, 0.2707, 0.9103], ["O", 0.0451, 0.1845, 0.6728], ["O", 0.6726, 0.8382, 0.6356], ["O", 0.3321, 0.3504, 0.7385], ["B", 0.0642, 0.1741, 0.6446], ["La", 0.3315, 0.9619, 0.8463], ["O", 0.1396, 0.8536, 0.6342], ["La", 0.2264, 0.2169, 0.9376], ["O", 0.5377, 0.4118, 0.6861], ["La", 0.5874, 0.326, 0.6484], ["O", 0.4138, 0.0728, 0.797], ["O", 0.3332, 0.7824, 0.8149], ["O", 0.6996, 0.9475, 0.8056], ["O", 0.1935, 0.8371, 0.9595], ["N", 0.0004, 0.0004, 0.9556], ["O", 0.0055, 0.0457, 0.6314], ["B", 0.9073, 0.5782, 0.6383], ["O", 0.6351, 0.8285, 0.9601], ["La", 0.9061, 0.1565, 0.8146], ["La", 0.6352, 0.854, 0.8535], ["La", 0.6156, 0.0659, 0.7749], ["O", 0.1522, 0.2984, 0.6308], ["O", 0.3073, 0.4746, 0.6887]]}, "definitions": "The barrier for holes is the channel's valence edge less the insulator's, and that for electrons is the insulator's conduction edge less the channel's. By our own rule, the glass's valence edge passes over one filled level for every 20 anions, which in oxides usually puts it 0.2 to 0.7 eV under the highest, and with nitrogen can put it further. Its conduction edge passes over up to as many empty levels that are spread over fewer than ten atoms.", "run_times": ["r²SCAN and HSE06 on the channel's crystal (4 atoms): 11 s on 16 vCPUs (Intel Xeon).", "melt, quench and vibrations of the glass with PET-MAD, 6 runs (97 atoms): 753 to 2,177 s each on 4 vCPUs (AMD EPYC, Intel Xeon).", "r²SCAN relaxation of the glass in the DFT code, 6 runs (97 atoms): 154 to 591 s each on 16 vCPUs (AMD EPYC, Intel Xeon).", "levels of the glass in the DFT code, once with HSE06 and twice with dielectric-dependent PBE0, 6 runs (97 atoms): 219 to 763 s each on 16 vCPUs (AMD EPYC, Intel Xeon).", "melt and quench of the insulator on the channel with PET-MAD, 10 runs (281 atoms): 943 to 2,924 s each on 16 vCPUs (AMD EPYC).", "r²SCAN relaxation of the stack in the DFT code, 10 runs (371 atoms): 449 to 1,200 s each on 16 vCPUs (AMD EPYC, Intel Xeon)."]}